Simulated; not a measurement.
{"formula": "Rb2GeSi3O9", "space_group": "P6_3/m", "property": "dielectric response", "method": {"name": "r²SCAN perturbation theory, at 0 K", "program": "dft", "known_error": "In our tests against measurements, in r²SCAN, electronic permittivities of main-group and closed-shell compounds were typically 4% too high (65 crystals), and static ones under 20 were 4% off (85, mostly measured at room temperature)."}, "notes": ["The indices and the reflectance, at normal incidence, hold well below the gap and above the vibrations, and the polarisability is by Clausius and Mossotti's relation. A single permittivity is a mean over directions, and the single index and the reflectance follow from the mean electronic permittivity. The principal indices are listed lowest first, and the birefringence is their spread.", "Tensors have x along a and y in the plane of a and b, and a Born tensor is that of the atom at its site's listed position, with a row for each direction of the field. An element's sites are numbered in the structure's order.", "The listed frequencies are harmonic, at Γ and transverse, with each degenerate set given once. Stability away from Γ wasn't calculated.", "The remaining notes are on the crystal's structure and ground state.", "The gap in r²SCAN is typically 20 to 30% too narrow, by our tests."], "values": {"static_permittivity": 6.73, "electronic_permittivity": 2.73, "ionic_permittivity": 4.0, "refractive_index": 1.65, "principal_refractive_indices": [1.647, 1.647, 1.66], "birefringence": 0.012, "reflectance_below_the_gap": 0.06, "electronic_polarisability_Å3_per_formula_unit": 17.2, "static_permittivity_tensor": [[6.75, 0, 0], [0, 6.75, 0], [0, 0, 6.68]], "electronic_permittivity_tensor": [[2.71, 0, 0], [0, 2.71, 0], [0, 0, 2.75]], "born_charges_e": [{"site": "Rb", "mean": 1.27, "tensor": [[1.34, 0.01, 0], [-0.01, 1.34, 0], [0, 0, 1.12]]}, {"site": "Ge", "mean": 4.26, "tensor": [[4.03, -0.28, 0], [0.28, 4.03, 0], [0, 0, 4.72]]}, {"site": "Si", "mean": 3.22, "tensor": [[3.31, 0.54, 0], [0.25, 3.12, 0], [0, 0, 3.24]]}, {"site": "O1", "mean": -1.82, "tensor": [[-1.56, -0.51, 0], [-0.42, -2.68, 0], [0, 0, -1.21]]}, {"site": "O2", "mean": -1.84, "tensor": [[-1.78, 0.34, -0.64], [0.35, -1.55, 0.4], [-0.54, 0.26, -2.18]]}], "infrared_active_frequencies_cm-1": [106, 109, 225, 245, 307, 351, 390, 399, 447, 580, 721, 963, 1013, 1024], "permittivity_that_each_adds": [0.32, 1.03, 0.05, 0.09, 0.71, 0.37, 0.0, 0.42, 0.27, 0.02, 0.19, 0.29, 0.04, 0.22], "other_optical_frequencies_cm-1": [79, 83, 87, 92, 99, 105, 108, 155, 165, 169, 181, 226, 229, 241, 250, 291, 294, 300, 362, 372, 372, 385, 402, 402, 430, 499, 501, 511, 549, 561, 566, 597, 627, 635, 718, 923, 928, 930, 993, 1008, 1032, 1042, 1081, 1181], "highest_polar_longitudinal_frequency_cm-1": 1146}, "structure": {"cell": {"a": 6.828, "c": 9.753}, "sites": [["Rb", "4f", "1/3", "2/3", 0.0595], ["Ge", "2b", 0, 0, 0], ["Si", "6h", 0.3728, 0.1392, 0.25], ["O", "6h", 0.4988, 0.4175, 0.25], ["O", "12i", 0.034, 0.7919, 0.6092]], "relaxed_in": "r²SCAN", "starting_structure": "a calculated one from the Materials Cloud three-dimensional crystals database, as copied in the data set Massive Atomic Diversity"}, "ground_state": {"method": "r²SCAN", "program": "dft", "energy_above_hull_meV_per_atom": 0, "magnetic_order": "none"}, "notes_on_the_results": {"notes": ["Of the 4.00 that the ions add to the mean permittivity, 1.03 comes from the vibration at 109 cm⁻¹ (kinetic energy 64% Rb, 18% O and 10% Si), 0.71 from that at 307 cm⁻¹ (55% Ge and 45% O) and 0.42 from that at 399 cm⁻¹ (79% O and 16% Si). The lowest vibration that adds 0.1 or more is at 106 cm⁻¹ (63% Rb, 17% O and 11% Ge), and adds 0.32. The polar vibrations' mean frequency, weighted by what each adds and taken over inverse squares, is 174 cm⁻¹.", "The lowest optical vibration's kinetic energy is 97% Rb, and the highest one's 63% O and 37% Si.", "The structure's symmetry forbids piezoelectricity."]}, "run_times": {"this_property": ["r²SCAN DFPT Γ-point phonons, permittivity and Born charges with their ground state (30 atoms, 48 k-points, further k-points of its own for the field's response): 59 s on 16 vCPUs (AMD EPYC)."]}}